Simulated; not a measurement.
{"formula": "V4Rh3Ir2", "space_group": "C2/m", "property": "Bader charges", "method": {"name": "r²SCAN, with Bader's analysis of the density", "program": "our DFT code", "known_error": "In our tests on over 100 crystals, our DFT code's and VASP's mean charges of an element differed by 0.01 e in the median, and by about 0.3 e at most, in perchlorates, where our DFT code's match a calculation with all the electrons."}, "notes": ["Sites are numbered by element in the order of the structure's list, and are given only where an element's atoms differ by 0.05 e or more.", "A Bader charge is not an oxidation state: in a salt it's usually smaller, and in an alloy it also counts how the atoms share the space.", "Our own script averages the atoms' charges, and gives any maximum of the density on a bond between two like atoms of a non-metal or metalloid to those atoms.", "Electrons between the atoms, as in an electride, count as an atom's unless the density has a maximum there.", "The values leave out spin–orbit coupling.", "The remaining notes are on the crystal's structure and ground state.", "r²SCAN can give a metal moments that are too large, or that the real one lacks, and can choose the wrong order."], "structure": {"cell": {"a": 8.3, "b": 3.829, "c": 8.01, "beta": 105.5}, "sites": [["V", "4i", 0.0105, 0, 0.3345], ["V", "4i", 0.3359, 0, 0.1087], ["Rh", "2a", 0, 0, 0], ["Rh", "4i", 0.3345, 0, 0.4407], ["Ir", "4i", 0.3307, 0, 0.7789]], "relaxed_in": "r²SCAN", "starting_structure": "a calculated one from the Alexandria database"}, "values": {"mean_charges_e": {"V": 1.14, "Rh": -0.72, "Ir": -1.2}, "charges_of_unlike_sites_e": {"Rh1": -0.82, "Rh2": -0.67}, "mean_basin_volumes_Å3": {"V": 9.5, "Rh": 15.9, "Ir": 18.5}}, "ground_state": {"method": "r²SCAN", "program": "our DFT code", "energy_above_hull_meV_per_atom": 71, "magnetic_order": "antiferromagnetic"}, "run_times": {"this_property": ["Our DFT code, r²SCAN single point with Bader charges (18 atoms, 392 k-points, spin-polarised): 70 s on 16 vCPUs (AMD EPYC)."]}}